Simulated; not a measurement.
{"series": "on several surfaces: first Zr(NMe₂)₄ binds at X–H and loses NMe₂ as HNMe₂; then the grafted group loses NMe₂ as HNMe₂ to another X–H; and in this step the grafted group loses NMe₂ as HNMe₂ to another X–H", "what_changes": "the surface", "about": "These values are gathered from the members' own records, and the series may have further members that aren't given here. A pair of members is compared in the methods that have both. The methods disagree on it if two put it in opposite orders, each by more than any stated margin, and it's otherwise too close to tell if one is within that margin. Signs are counted likewise. A percentage is null where the mean size is within the margin. Agreement between methods doesn't show that they're right.", "quantities": [{"quantity": "the barrier from the lowest earlier minimum on the surface to the saddle, in eV", "methods_and_checks": ["Plane-wave PAW DFT on slabs in VASP 6.6.1, with no zero-point terms. A learned potential proposed the structures, r²SCAN+rVV10 converged them, and any other method is a single point on those. This sort of step missed our check against measurements. Against 4 measured apparent activation energies, of silanes with silica's OH and of water with Al–CH₃, with zero-point terms added, r²SCAN+rVV10 was off by 0.27 eV on average (31% of their mean size), and too low in 2. On the same structures the error was 0.26 eV (30%) in HSE06-D3(BJ), 0.28 eV (33%) in rev-vdW-DF2, 0.48 eV (56%) in RPBE. Of 5 differences over 0.3 eV between those cases, r²SCAN+rVV10 had the right sign in 3, and was off by 0.45 eV (55%) on average. One reference was measured in supercritical CO₂, and one is our slope through two measured rates. No barrier of a metal precursor, or on a nitride, was checked. As a rough test of energies, one molecule's ligand exchanges in r²SCAN+rVV10 released this share of a whole cycle's measured heat, which includes the film's condensation: 72% for Al₂O₃. These checks, and any counts of repeated searches, are from calculations in our DFT code, another code. On our DFT code's structures for 81 cases, VASP's barriers and energies differed from that code's by a mean 0.016 eV in r²SCAN+rVV10 (1.4% of their mean size), by 0.009 eV or less in HSE06-D3(BJ) and RPBE (under 1%), and by 0.031 eV in rev-vdW-DF2 (3%). In the 38 quickest of 64 cases that were repeated whole, r²SCAN+rVV10's values differed by a median 0.013 eV (1%). But three of those searches ended with another path or site, and had values up to fourfold, or 1.5 eV, apart. RPBE has no dispersion term, so can put a state that dispersion binds, as it does a large adsorbed molecule, far too high. The methods' agreement is therefore also counted without it."], "members": [{"member": "hydroxylated monoclinic HfO₂(001), with 7.6 bridging OH per nm²", "note": "Its own record lists a doubt. Its step draws two distant sites together, and its energies may be far lower at a closer pair.", "r²SCAN+rVV10": 0.81, "HSE06-D3(BJ)": 0.77, "rev-vdW-DF2": 0.64, "RPBE": 0.2}, {"member": "hydroxylated α-Al₂O₃(0001), with 15.3 bridging OH per nm²", "r²SCAN+rVV10": 0.08, "HSE06-D3(BJ)": 0.08, "rev-vdW-DF2": 0.04, "RPBE": 0.09}], "agreement": {"margin": 0.03, "all methods but RPBE": {"on_each_member's_sign": {"agree": 2, "disagree": 0}, "on_each_pair's_order": {"agree": 1, "disagree": 0}}, "all methods": {"on_each_member's_sign": {"agree": 2, "disagree": 0}, "on_each_pair's_order": {"agree": 1, "disagree": 0}}, "HSE06-D3(BJ) against r²SCAN+rVV10": {"on_each_member's_sign": {"agree": 2, "disagree": 0}, "on_each_pair's_order": {"agree": 1, "disagree": 0}, "mean_difference": -0.02, "mean_absolute_difference_as_percent_of_the_mean_size": 4.5, "mean_absolute_difference_in_changes_between_members_as_percent_of_their_mean_size": 5.5}, "rev-vdW-DF2 against r²SCAN+rVV10": {"on_each_member's_sign": {"agree": 2, "disagree": 0}, "on_each_pair's_order": {"agree": 1, "disagree": 0}, "mean_difference": -0.105, "mean_absolute_difference_as_percent_of_the_mean_size": 23.6, "mean_absolute_difference_in_changes_between_members_as_percent_of_their_mean_size": 17.8}, "RPBE against r²SCAN+rVV10": {"on_each_member's_sign": {"agree": 2, "disagree": 0}, "on_each_pair's_order": {"agree": 1, "disagree": 0}, "mean_difference": -0.3, "mean_absolute_difference_as_percent_of_the_mean_size": 69.7, "mean_absolute_difference_in_changes_between_members_as_percent_of_their_mean_size": 84.9}}}, {"quantity": "the largest rise on the whole way from the reactants to the products, any desorption included, in eV", "methods_and_checks": ["Plane-wave PAW DFT on slabs in VASP 6.6.1, with no zero-point terms. A learned potential proposed the structures, r²SCAN+rVV10 converged them, and any other method is a single point on those. This sort of step missed our check against measurements. Against 4 measured apparent activation energies, of silanes with silica's OH and of water with Al–CH₃, with zero-point terms added, r²SCAN+rVV10 was off by 0.27 eV on average (31% of their mean size), and too low in 2. On the same structures the error was 0.26 eV (30%) in HSE06-D3(BJ), 0.28 eV (33%) in rev-vdW-DF2, 0.48 eV (56%) in RPBE. Of 5 differences over 0.3 eV between those cases, r²SCAN+rVV10 had the right sign in 3, and was off by 0.45 eV (55%) on average. One reference was measured in supercritical CO₂, and one is our slope through two measured rates. No barrier of a metal precursor, or on a nitride, was checked. As a rough test of energies, one molecule's ligand exchanges in r²SCAN+rVV10 released this share of a whole cycle's measured heat, which includes the film's condensation: 72% for Al₂O₃. These checks, and any counts of repeated searches, are from calculations in our DFT code, another code. On our DFT code's structures for 81 cases, VASP's barriers and energies differed from that code's by a mean 0.016 eV in r²SCAN+rVV10 (1.4% of their mean size), by 0.009 eV or less in HSE06-D3(BJ) and RPBE (under 1%), and by 0.031 eV in rev-vdW-DF2 (3%). In the 38 quickest of 64 cases that were repeated whole, r²SCAN+rVV10's values differed by a median 0.013 eV (1%). But three of those searches ended with another path or site, and had values up to fourfold, or 1.5 eV, apart. RPBE has no dispersion term, so can put a state that dispersion binds, as it does a large adsorbed molecule, far too high. The methods' agreement is therefore also counted without it."], "members": [{"member": "hydroxylated monoclinic HfO₂(001), with 7.6 bridging OH per nm²", "note": "Its own record lists a doubt. Its step draws two distant sites together, and its energies may be far lower at a closer pair.", "r²SCAN+rVV10": 1.2, "HSE06-D3(BJ)": 1.18, "rev-vdW-DF2": 1.08, "RPBE": 0.22}, {"member": "hydroxylated α-Al₂O₃(0001), with 15.3 bridging OH per nm²", "r²SCAN+rVV10": 1.02, "HSE06-D3(BJ)": 0.97, "rev-vdW-DF2": 0.97, "RPBE": 0.09}], "agreement": {"margin": 0.03, "all methods but RPBE": {"on_each_member's_sign": {"agree": 2, "disagree": 0}, "on_each_pair's_order": {"agree": 1, "disagree": 0}}, "all methods": {"on_each_member's_sign": {"agree": 2, "disagree": 0}, "on_each_pair's_order": {"agree": 1, "disagree": 0}}, "HSE06-D3(BJ) against r²SCAN+rVV10": {"on_each_member's_sign": {"agree": 2, "disagree": 0}, "on_each_pair's_order": {"agree": 1, "disagree": 0}, "mean_difference": -0.035, "mean_absolute_difference_as_percent_of_the_mean_size": 3.2, "mean_absolute_difference_in_changes_between_members_as_percent_of_their_mean_size": 16.7}, "rev-vdW-DF2 against r²SCAN+rVV10": {"on_each_member's_sign": {"agree": 2, "disagree": 0}, "on_each_pair's_order": {"agree": 1, "disagree": 0}, "mean_difference": -0.085, "mean_absolute_difference_as_percent_of_the_mean_size": 7.7, "mean_absolute_difference_in_changes_between_members_as_percent_of_their_mean_size": 38.9}, "RPBE against r²SCAN+rVV10": {"on_each_member's_sign": {"agree": 2, "disagree": 0}, "on_each_pair's_order": {"agree": 1, "disagree": 0}, "mean_difference": -0.955, "mean_absolute_difference_as_percent_of_the_mean_size": 86.0, "mean_absolute_difference_in_changes_between_members_as_percent_of_their_mean_size": 27.8}}}, {"quantity": "the reaction energy, in eV", "methods_and_checks": ["Plane-wave PAW DFT on slabs in VASP 6.6.1, with no zero-point terms. A learned potential proposed the structures, r²SCAN+rVV10 converged them, and any other method is a single point on those. This sort of step missed our check against measurements. Against 4 measured apparent activation energies, of silanes with silica's OH and of water with Al–CH₃, with zero-point terms added, r²SCAN+rVV10 was off by 0.27 eV on average (31% of their mean size), and too low in 2. On the same structures the error was 0.26 eV (30%) in HSE06-D3(BJ), 0.28 eV (33%) in rev-vdW-DF2, 0.48 eV (56%) in RPBE. Of 5 differences over 0.3 eV between those cases, r²SCAN+rVV10 had the right sign in 3, and was off by 0.45 eV (55%) on average. One reference was measured in supercritical CO₂, and one is our slope through two measured rates. No barrier of a metal precursor, or on a nitride, was checked. As a rough test of energies, one molecule's ligand exchanges in r²SCAN+rVV10 released this share of a whole cycle's measured heat, which includes the film's condensation: 72% for Al₂O₃. These checks, and any counts of repeated searches, are from calculations in our DFT code, another code. On our DFT code's structures for 81 cases, VASP's barriers and energies differed from that code's by a mean 0.016 eV in r²SCAN+rVV10 (1.4% of their mean size), by 0.009 eV or less in HSE06-D3(BJ) and RPBE (under 1%), and by 0.031 eV in rev-vdW-DF2 (3%). In the 38 quickest of 64 cases that were repeated whole, r²SCAN+rVV10's values differed by a median 0.013 eV (1%). But three of those searches ended with another path or site, and had values up to fourfold, or 1.5 eV, apart. RPBE has no dispersion term, so can put a state that dispersion binds, as it does a large adsorbed molecule, far too high. The methods' agreement is therefore also counted without it."], "members": [{"member": "hydroxylated monoclinic HfO₂(001), with 7.6 bridging OH per nm²", "note": "Its own record lists a doubt. Its step draws two distant sites together, and its energies may be far lower at a closer pair.", "r²SCAN+rVV10": 0.87, "HSE06-D3(BJ)": 0.78, "rev-vdW-DF2": 0.59, "RPBE": -0.92}, {"member": "hydroxylated α-Al₂O₃(0001), with 15.3 bridging OH per nm²", "r²SCAN+rVV10": 0.11, "HSE06-D3(BJ)": 0.06, "rev-vdW-DF2": 0.07, "RPBE": -0.85}], "agreement": {"margin": 0.03, "all methods but RPBE": {"on_each_member's_sign": {"agree": 2, "disagree": 0}, "on_each_pair's_order": {"agree": 1, "disagree": 0}}, "all methods": {"on_each_member's_sign": {"agree": 0, "disagree": 2}, "on_each_pair's_order": {"agree": 0, "disagree": 1}}, "HSE06-D3(BJ) against r²SCAN+rVV10": {"on_each_member's_sign": {"agree": 2, "disagree": 0}, "on_each_pair's_order": {"agree": 1, "disagree": 0}, "mean_difference": -0.07, "mean_absolute_difference_as_percent_of_the_mean_size": 14.3, "mean_absolute_difference_in_changes_between_members_as_percent_of_their_mean_size": 5.3}, "rev-vdW-DF2 against r²SCAN+rVV10": {"on_each_member's_sign": {"agree": 2, "disagree": 0}, "on_each_pair's_order": {"agree": 1, "disagree": 0}, "mean_difference": -0.16, "mean_absolute_difference_as_percent_of_the_mean_size": 32.7, "mean_absolute_difference_in_changes_between_members_as_percent_of_their_mean_size": 31.6}, "RPBE against r²SCAN+rVV10": {"on_each_member's_sign": {"agree": 0, "disagree": 2}, "on_each_pair's_order": {"agree": 0, "disagree": 1}, "mean_difference": -1.38, "mean_absolute_difference_as_percent_of_the_mean_size": 280.6, "mean_absolute_difference_in_changes_between_members_as_percent_of_their_mean_size": 109.2}}}]}